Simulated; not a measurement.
{"formula": "UPdSn", "space_group": "P6_3/mmc", "property": "Bader charges", "method": {"name": "r²SCAN, with Bader's analysis of the density", "program": "our DFT code", "known_error": "In our tests on over 100 crystals, our DFT code's and VASP's mean charges of an element differed by 0.01 e in the median, and by about 0.3 e at most, in perchlorates, where our DFT code's match a calculation with all the electrons."}, "notes": ["A Bader charge is not an oxidation state: in a salt it's usually smaller, and in an alloy it also counts how the atoms share the space.", "Our own script averages the atoms' charges, and gives any maximum of the density on a bond between two like atoms of a non-metal or metalloid to those atoms.", "Electrons between the atoms, as in an electride, count as an atom's unless the density has a maximum there.", "The values leave out spin–orbit coupling.", "The remaining notes are on the crystal's structure and ground state.", "A partly filled 5f shell has several states in r²SCAN, and a calculation can end in one that is up to 0.1 eV per atom above the lowest, with another gap and another ranking of the magnetic orders. In our tests, r²SCAN's volumes for metals with moments on uranium ran from 4% too small to 7% too large.", "DFT can miss strong correlation in the 5f bands of uranium, so the real states at the Fermi level may be quite different.", "r²SCAN can give a metal moments that are too large, or that the real one lacks, and can choose the wrong order."], "caution": "The crystal's structure or ground state is in some doubt; see the notes after the results.", "values": {"mean_charges_e": {"U": 1.04, "Pd": -0.86, "Sn": -0.18}, "mean_basin_volumes_Å3": {"U": 21.0, "Pd": 20.3, "Sn": 21.4}}, "structure": {"cell": {"a": 4.948, "c": 5.916}, "sites": [["U", "2a", 0, 0, 0], ["Pd", "2c", "1/3", "2/3", 0.25], ["Sn", "2d", "1/3", "2/3", 0.75]], "relaxed_in": "r²SCAN", "starting_structure": "a calculated one from the Materials Project"}, "ground_state": {"method": "r²SCAN", "program": "our DFT code", "energy_above_hull_meV_per_atom": 0, "magnetic_order": "antiferromagnetic"}, "notes_on_the_results": {"notes": ["The remaining notes are on the crystal's structure and ground state.", "The ground state's moments on uranium are the spins alone, without the orbital moments that spin–orbit coupling brings. The real moments on uranium, and their order, may be quite different, and in many such metals they vanish."]}, "run_times": {"this_property": ["Our DFT code, r²SCAN single point with Bader charges (12 atoms, 336 k-points, spin-polarised): 55 s on 16 vCPUs (AMD EPYC)."]}}